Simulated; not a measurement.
{"formula": "Tl2Hg(SeO3)2", "space_group": "R-3m", "property": "electric field gradients and quadrupole couplings", "method": {"name": "r²SCAN", "program": "dft", "known_error": "These runs use's own PAW data, which differ from the ground state's."}, "notes": ["The gradients are for atoms at rest. Vzz is the tensor's principal value of largest size. A coupling is the size of eQVzz/h, for the isotope's tabulated quadrupole moment Q (Stone, IAEA, INDC(NDS)-0833, 2021).", "Spin–orbit coupling is left out, which can move the gradients at and beside Tl and Hg. In our tests it moved some heavy elements' by next to nothing, and Bi's in Bi₂Se₃ by over half.", "We haven't compared a gradient at Tl and Hg with measurement, so the known error doesn't cover it.", "The remaining notes are on the crystal's structure and ground state.", "The gap in r²SCAN is typically 20 to 30% too narrow, by our tests."], "structure": {"cell": {"a": 5.8, "c": 19.728}, "sites": [["Tl", "6c", 0, 0, 0.1948], ["Hg", "3a", 0, 0, 0], ["Se", "6c", 0, 0, 0.3761], ["O", "18h", 0.1534, 0.8466, 0.587]], "relaxed_in": "r²SCAN", "starting_structure": "a calculated one, made by putting other elements into a structure from the Materials Project or the Crystallography Open Database and relaxing it with the learned potential PET-OMat"}, "values": {"sites": {"Tl": {"Vzz_1e21_V_per_m2": -0.022, "asymmetry": 0.0}, "Hg": {"Vzz_1e21_V_per_m2": -5.76, "asymmetry": 0.0, "Vzz_axis": "along c", "isotope": "201Hg", "quadrupole_coupling_size_MHz": 53.9, "highest_NQR_line_MHz": 27.0}, "Se": {"Vzz_1e21_V_per_m2": -32.7, "asymmetry": 0.0}, "O": {"Vzz_1e21_V_per_m2": 12.8, "asymmetry": 0.28, "isotope": "17O", "quadrupole_coupling_size_MHz": 7.91, "highest_NQR_line_MHz": 2.34}}}, "ground_state": {"method": "r²SCAN", "program": "dft", "energy_above_hull_meV_per_atom": 7, "magnetic_order": "none"}, "run_times": {"this_property": ["r²SCAN single point with electric field gradients (11 atoms, 245 k-points): 18 s on 4 vCPUs (Intel Xeon)."]}}